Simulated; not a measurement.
{"material": "amorphous Y₄₃Zr₄₃Hf₁₄ oxide", "nominal_atomic_percent": {"Hf": 5.03, "O": 64.09, "Y": 15.44, "Zr": 15.44}, "how_its_cells_were_made": "The learned potential PET-MAD-S 1.6 cooled 6 melts of about 103 atoms (starting temperature 3700 to 4500 K) at 81 to 300 K/ps, with its pressure corrected to DFT's, to 45% of their starting temperature, and then to 300 K in a few ps. VASP, in r²SCAN+rVV10 without spin, then relaxed each glass's atoms and volume at 0 K. Springs kept the hot anions from pairing. So fast a quench leaves more disorder than a real glass has, and the composition may really crystallise or unmix.", "cell": "Number 4 of 6. One cell's values scatter about the glass's.", "atoms_in_the_cell": {"Hf": 5, "O": 66, "Y": 16, "Zr": 16}, "structure": {"method": "A learned potential's quench, last relaxed in r²SCAN+rVV10 by our DFT code.", "cubic_cell_side_angstrom": 10.989, "positions_angstrom": {"Hf": [[4.88, 0.6, 0.13], [3.77, 10.02, 8.62], [7.13, 3.91, 5.61], [3.6, 4.21, 4.8], [5.66, 3.59, 10.95]], "O": [[6.89, 6.55, 6.64], [2.74, 8.63, 9.92], [7.48, 1.9, 7.01], [3.4, 2.78, 3.29], [2.94, 0.28, 4.68], [0.72, 8.25, 6.35], [7.75, 6.46, 9.91], [2.09, 5.77, 8.95], [1.11, 0.56, 2.22], [4.72, 0.62, 7.5], [5.83, 7.78, 4.02], [2.95, 5.79, 5.98], [1.96, 10.71, 7.58], [2.83, 5.39, 3.25], [10.49, 6.38, 10.8], [0.38, 0.75, 10.54], [3.15, 8.44, 4.6], [3.06, 0.39, 9.96], [3.26, 8.64, 7.19], [1.0, 3.26, 2.49], [8.41, 0.16, 4.03], [1.89, 5.72, 0.63], [10.35, 5.76, 2.38], [8.35, 8.96, 2.73], [5.88, 9.64, 6.2], [5.7, 10.33, 3.55], [10.58, 6.28, 8.16], [5.61, 1.92, 9.65], [5.83, 4.12, 7.17], [8.35, 10.38, 6.42], [7.42, 3.94, 9.94], [8.86, 8.1, 7.64], [4.81, 4.6, 9.44], [4.22, 2.65, 5.9], [8.34, 4.74, 7.44], [8.31, 5.42, 4.49], [1.55, 3.4, 5.19], [3.9, 10.43, 1.49], [10.05, 3.52, 10.71], [5.08, 7.06, 8.57], [2.67, 3.06, 8.07], [4.51, 5.06, 0.98], [10.92, 9.09, 0.77], [8.37, 9.06, 10.48], [1.62, 3.17, 0.02], [5.47, 10.08, 9.72], [10.36, 0.84, 7.33], [2.32, 8.27, 1.96], [5.49, 4.86, 4.55], [7.7, 6.62, 1.81], [8.51, 0.76, 9.43], [8.84, 8.05, 5.12], [9.29, 3.1, 2.18], [0.14, 10.37, 5.19], [6.71, 2.3, 4.42], [10.71, 9.27, 8.98], [5.07, 7.77, 1.39], [10.95, 8.01, 3.29], [9.13, 3.24, 5.58], [4.24, 2.41, 0.84], [6.79, 3.86, 1.64], [10.64, 1.69, 4.16], [0.1, 3.45, 8.43], [6.62, 0.27, 1.05], [9.44, 0.57, 1.35], [10.88, 5.72, 5.43]], "Y": [[10.28, 10.24, 3.05], [8.61, 4.83, 0.75], [6.87, 0.03, 8.09], [7.59, 1.68, 2.47], [1.23, 4.63, 7.02], [5.81, 5.88, 2.64], [1.93, 10.18, 0.56], [8.89, 2.89, 8.62], [10.38, 4.0, 3.96], [1.45, 7.77, 8.35], [1.27, 1.51, 8.68], [5.08, 0.83, 5.18], [3.84, 6.56, 10.36], [4.92, 7.45, 6.21], [6.94, 8.95, 1.07], [1.59, 6.86, 4.48]], "Zr": [[2.08, 9.81, 5.8], [2.83, 3.93, 1.6], [9.22, 1.25, 5.65], [1.69, 1.73, 3.89], [9.66, 10.62, 10.53], [0.63, 7.27, 1.43], [10.88, 2.19, 1.13], [6.51, 5.6, 8.47], [4.23, 8.93, 2.87], [0.69, 4.75, 10.1], [10.15, 9.65, 6.97], [4.58, 2.74, 7.96], [9.09, 6.39, 6.49], [9.01, 7.04, 3.33], [7.25, 9.42, 4.7], [9.33, 7.52, 9.51]]}}, "density": {"method": "The volume that VASP's r²SCAN+rVV10 gave after the learned potential's quench.", "known_error": "It was 4% from the measured density (root mean square) in 45 oxide glasses and dense films.", "g_per_cm3": 6.05}, "thermal_conductivity": {"method": "Calculated by the harmonic theory of Allen and Feldman, in r²SCAN+rVV10 without spin, by our plane-wave PAW DFT code. That relaxed the cell's atoms again at its volume, to 0.003 eV/Å, and found its force constants by perturbation theory, at 500 eV and Γ. They were interpolated to 4×4×4 wavevectors, with the long-ranged forces of the Born charges. A mode's diffusivity sums its couplings to the others by the heat flux, and we gave that sum's delta function a Gaussian's standard deviation of 1.1 meV, which is four spacings of the lower half of the modes. The modes have Bose–Einstein statistics, and the structure is frozen at every temperature. Anharmonicity, the long free paths of sound waves, any electrons' heat and a film's interfaces are left out.", "known_error": "It usually reads low, and it failed its check on films. For about 55 bulk oxide glasses at room temperature, it gave a median 0.8 of the measured value, and 0.65 to 1.1 for eight in ten. About a quarter of those were measured as diffusivities, which we multiplied by our own heat capacities. For 19 oxide and nitride films the median was 0.8 too, but that range was 0.5 to 1.6, and it predicted the changes between one laboratory's films no better than assuming none. In–Zn and In–Ga–Zn oxides read 0.45 to 0.75, and no oxide of Hf or Zr could be checked. Other temperatures are nearly unchecked, and the cold values can be much lower still, as Si₃N₄'s was at 100 K.", "at_300_k_w_per_m_k": 0.956, "along_x_y_and_z_at_300_k_w_per_m_k": [0.912, 0.995, 0.959], "by_temperature_w_per_m_k": {"100 K": 0.47, "150 K": 0.663, "200 K": 0.799, "250 K": 0.892, "300 K": 0.956, "400 K": 1.03, "500 K": 1.07, "600 K": 1.1}}, "dielectric_response": {"method": "Perturbation theory in r²SCAN+rVV10 by our DFT code, on a shifted 2×2×2 mesh, with the ions' part from the harmonic modes at Γ. One soft mode can dominate that part in a cell.", "known_error": "These weren't themselves checked against measurements. In 356 oxide cells both constants were a median 2% above those of a method in VASP, whose static constant erred by about 25% against measured oxides. That one was 1.6 to 1.8 times too high for five of nine films with much La or Zr, and only 0.4 to 0.6 of the four highest measured constants, those of Nb₂O₅, SrTa₂O₆, LaLuO₃ and a bismuth borate.", "electronic_dielectric_constant": 4.38, "static_dielectric_constant": 21.3, "mean_born_charges_e": {"Hf": 4.86, "O": -2.5, "Y": 3.89, "Zr": 4.91}}, "notes_on_the_results": {"remarks": ["2 of the 6 melts showed Bragg peaks at first, and ended amorphous only when cooled again, faster."]}, "run_times": ["r²SCAN+rVV10 relaxation, perturbation theory with a field and Allen–Feldman sums in our DFT code (103 atoms): 726 s on 16 vCPUs (AMD EPYC)."]}